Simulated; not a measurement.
{"material": "amorphous SiO₂/largely crystalline HfO₂ with an oxide layer of 75% Zr and 25% B", "family": "dipole layers between amorphous silica and largely crystalline hafnia", "design": {"dopant": "B", "codopant": "Zr", "share": 75}, "added_cations_1e14_per_cm2": {"B": 1.81, "Zr": 5.44}, "method": "Learned potentials made this structure. NEP89 quenched the two films, and PET-MAD relaxed them, and then, with every mass set to 25 u, melted the middle of the stack at 5000 K, held it at 3200 K for 4.5 ps, cooled it to 1400 K in 9 ps and then to 100 K, and relaxed it. r²SCAN at 500 eV (PAW, Γ point, dipole correction) then relaxed it for up to 12 steps, towards 0.12 eV/Å. Atoms tagged 0 stayed where the potentials put them, and those tagged 2 moved as one body. The undoped stacks' and crystalline oxides' values were calculated beforehand in the DFT code, with the same PAW files. A threshold shift is the vacuum step of a blank, which is the same stack with a layer of HfO₂, less this stack's.", "check_against_measurements": "This method missed its check: for six elements, differences between mean shifts were 0.32 V off, where 0.25 was allowed and predicting no change gives 0.44. That supports a large change's direction, and not its size. The other quantities are unchecked. No measured shift was compared for B. No measured shift was compared for Zr.", "limits": "There is no silicon channel, gate metal or fixed charge, and the layer was put at the interface by hand. The potentials have no explicit long-range electrostatics. PET-MAD's energies favour large dipoles more than r²SCAN's do, so it probably exaggerates differences between layers. The slab's free faces can set its gap. The melt's height is fixed by an assumed volume for each oxide, which the added thickness mostly repeats.", "note": "This is one small glass. Its step scatters from glass to glass by 0.6 to 1.2 V, depending on the layer, so only the mean of many is a prediction. A state's shares are as the DFT code divides it among the atoms, and another division would give other shares.", "zero_of_the_shifts": "The blank only adds HfO₂ to HfO₂, which should shift nothing, yet its vacuum step lies 0.26 ± 0.05 V from that of the stack with no layer, for an unknown cause. So the zero of these shifts is unsure by about that much, and those from the blank were mostly more negative than the measured ones. This layer's mean shift is negative from the blank and positive from the stack with no layer, so the calculation doesn't show which way it moves a threshold.", "threshold_shift_of_all_cells_V": {"mean": -0.106, "standard_error": 0.074, "cells": 128, "mean_from_the_stack_with_no_layer": 0.158}, "r2SCAN": {"vacuum_step_hafnia_less_silica_eV": -1.942, "slab_gap_eV": 4.279, "highest_filled_state_shares": {"O": 0.95, "Si": 0.01, "Hf": 0.03, "Zr": 0.01, "B": 0.0}, "lowest_empty_state_shares": {"O": 0.42, "Si": 0.0, "Hf": 0.53, "Zr": 0.05, "B": 0.0}, "threshold_shift_V": 0.037, "largest_force_left_eV_per_angstrom": 0.103, "dopants": {"B": {"effective_coordination_number": 2.96, "oxygen_bond_angstrom": 1.382, "share_of_its_oxygens_on_Si": 0.33, "share_of_its_oxygens_on_Hf": 0.17}, "Zr": {"effective_coordination_number": 4.83, "oxygen_bond_angstrom": 2.042, "share_of_its_oxygens_on_Si": 0.31, "share_of_its_oxygens_on_Hf": 0.5}}, "Si_O_Si_bridges": 40, "oxygens_on_one_Si": 16, "O_O_bonds": 0}, "structure_from_the_learned_potentials": {"cell_angstrom": [10.5, 10.5, 29.0], "elements": "O O O O O Si O Si O O O O Si O Si O Si O Si O O O O Si O Si Si Si O Si O O O Si O Si Si O Si Si O O Si O O Si O Si O O O O O O O Si Si O O O O Si O O O O O O Si O O Si O Hf O O O O Hf Hf O O Hf O O Hf O O Hf O Hf O O O O O Hf O Hf O O O O O O O Hf O O O Hf Hf Hf O O Hf O Hf Hf O O O Hf Hf Hf O O O O O O Hf Hf Hf O O Hf O O O O O O Hf O O O Zr Zr O Zr O O O O Zr O O O O O B Zr O Zr O B", "tags": "00010111010101100110000000010110111000000010110111001100010111111011110112222121121122112121222212112222122121122112121222111122211211121111121211111111111111111111111", "positions_angstrom": [[1.98, 3.914, 7.877], [7.871, 2.614, 7.994], [5.545, 5.747, 6.499], [4.922, 7.986, 10.269], [4.013, 0.08, 5.918], [9.903, 7.554, 16.559], [4.639, 2.347, 10.333], [3.062, 2.42, 10.895], [9.98, 6.447, 5.117], [8.189, 2.384, 12.904], [4.756, 4.007, 8.266], [6.888, 0.437, 11.847], [0.583, 4.335, 8.606], [7.032, 9.604, 9.65], [3.57, 8.282, 11.162], [0.914, 9.46, 8.856], [7.845, 2.907, 6.38], [3.008, 2.306, 12.487], [2.086, 0.005, 9.463], [8.814, 4.104, 5.858], [8.344, 1.584, 5.544], [6.611, 7.559, 8.176], [1.002, 4.284, 5.463], [5.262, 9.753, 6.535], [1.362, 9.98, 6.342], [8.335, 0.04, 6.066], [10.143, 5.045, 5.957], [7.915, 10.347, 10.747], [5.351, 8.254, 5.911], [6.326, 5.854, 11.798], [10.07, 10.471, 19.041], [2.798, 0.661, 8.17], [9.912, 4.214, 12.774], [8.572, 7.83, 12.255], [0.862, 0.255, 16.169], [9.176, 7.733, 5.755], [5.084, 4.227, 6.697], [10.095, 8.07, 7.052], [2.203, 3.553, 6.289], [0.196, 9.522, 7.407], [6.27, 3.27, 6.129], [4.989, 9.603, 8.122], [7.199, 1.168, 13.253], [9.394, 0.018, 7.322], [8.764, 1.042, 10.024], [4.604, 3.951, 9.869], [2.123, 1.965, 5.984], [4.082, 8.96, 14.252], [8.844, 9.258, 11.493], [5.384, 6.184, 13.057], [6.756, 10.362, 6.406], [8.835, 9.25, 5.138], [2.501, 7.086, 11.173], [7.382, 4.134, 15.533], [10.26, 2.956, 8.779], [2.582, 0.539, 6.571], [6.294, 7.138, 6.628], [2.95, 9.602, 10.458], [7.734, 7.048, 5.947], [3.971, 8.611, 12.686], [8.409, 3.574, 10.515], [8.466, 3.73, 12.118], [5.599, 5.038, 10.574], [1.595, 5.851, 13.855], [1.915, 1.411, 10.324], [10.331, 5.324, 7.56], [3.049, 4.047, 10.486], [0.636, 5.049, 10.053], [8.814, 2.505, 9.321], [7.279, 4.736, 12.606], [3.7, 4.014, 5.88], [5.863, 8.659, 9.121], [8.874, 6.324, 16.498], [1.786, 7.318, 22.355], [5.284, 0.635, 23.883], [0.036, 0.948, 22.057], [5.283, 3.442, 23.821], [1.687, 7.532, 20.229], [8.787, 2.068, 22.35], [7.478, 9.248, 15.299], [3.377, 10.456, 14.398], [1.784, 0.635, 23.878], [3.472, 3.482, 19.712], [8.833, 2.685, 20.179], [5.287, 8.695, 23.829], [5.287, 7.319, 22.36], [3.546, 6.767, 18.483], [1.846, 2.195, 20.179], [3.537, 9.984, 23.455], [2.578, 2.581, 15.651], [0.038, 9.986, 23.453], [7.388, 0.211, 19.442], [3.535, 0.949, 22.063], [8.786, 5.883, 23.88], [5.281, 5.881, 23.883], [7.04, 8.727, 21.878], [0.236, 3.374, 19.719], [0.036, 6.201, 22.061], [8.599, 0.845, 18.014], [2.267, 9.376, 18.491], [1.784, 5.882, 23.876], [3.535, 6.202, 22.06], [1.782, 3.442, 23.816], [7.035, 6.203, 22.068], [7.199, 2.417, 18.08], [3.529, 3.472, 21.866], [0.033, 4.731, 23.445], [4.971, 9.862, 19.339], [0.035, 8.722, 21.875], [8.758, 7.931, 20.156], [6.864, 3.499, 19.746], [3.532, 4.732, 23.447], [5.284, 2.068, 22.354], [10.245, 4.927, 18.541], [4.089, 0.438, 16.905], [7.037, 9.985, 23.459], [5.259, 2.172, 20.152], [1.784, 2.067, 22.347], [6.89, 8.827, 19.727], [1.789, 8.693, 23.824], [8.784, 3.444, 23.819], [0.031, 3.473, 21.862], [3.545, 8.456, 19.703], [5.613, 6.217, 18.399], [0.029, 8.733, 19.685], [2.206, 3.976, 18.067], [7.034, 3.476, 21.868], [7.036, 0.953, 22.069], [8.787, 8.694, 23.832], [5.796, 1.626, 13.867], [5.137, 4.757, 19.814], [7.034, 4.733, 23.452], [1.569, 5.947, 18.551], [3.504, 4.192, 16.497], [10.073, 3.995, 15.262], [8.79, 0.636, 23.88], [5.951, 5.126, 14.693], [1.806, 4.83, 20.225], [6.65, 7.844, 18.028], [5.091, 5.624, 16.477], [7.329, 5.028, 18.489], [3.544, 8.726, 21.873], [1.982, 5.675, 16.262], [8.787, 7.321, 22.361], [4.453, 2.965, 17.85], [3.185, 8.217, 15.39], [5.609, 8.923, 14.752], [0.658, 2.158, 15.879], [1.036, 5.932, 11.83], [7.03, 0.145, 16.879], [2.551, 9.775, 16.535], [0.245, 7.533, 18.001], [9.96, 7.017, 12.058], [9.889, 2.496, 17.545], [8.137, 7.997, 13.802], [5.5, 1.004, 18.147], [9.097, 8.948, 16.534], [8.044, 0.284, 14.284], [0.526, 7.36, 15.398], [7.367, 7.034, 11.406], [4.497, 3.85, 14.693], [1.401, 6.296, 15.124], [8.708, 4.424, 16.96], [5.364, 7.453, 20.249], [3.882, 1.868, 14.14], [0.305, 2.285, 13.914], [10.247, 3.516, 13.976]]}, "structure_after_r2SCAN": {"cell_angstrom": [10.5, 10.5, 29.0], "elements": "O O O O O Si O Si O O O O Si O Si O Si O Si O O O O Si O Si Si Si O Si O O O Si O Si Si O Si Si O O Si O O Si O Si O O O O O O O Si Si O O O O Si O O O O O O Si O O Si O Hf O O O O Hf Hf O O Hf O O Hf O O Hf O Hf O O O O O Hf O Hf O O O O O O O Hf O O O Hf Hf Hf O O Hf O Hf Hf O O O Hf Hf Hf O O O O O O Hf Hf Hf O O Hf O O O O O O Hf O O O Zr Zr O Zr O O O O Zr O O O O O B Zr O Zr O B", "tags": "00010111010101100110000000010110111000000010110111001100010111111011110112222121121122112121222212112222122121122112121222111122211211121111121211111111111111111111111", "positions_angstrom": [[1.98, 3.914, 7.877], [7.871, 2.614, 7.994], [5.545, 5.747, 6.499], [4.969, 7.912, 10.194], [4.013, 0.08, 5.918], [10.051, 7.388, 16.305], [4.719, 2.259, 10.217], [3.199, 2.284, 10.914], [9.98, 6.447, 5.117], [8.313, 2.374, 12.949], [4.756, 4.007, 8.266], [7.037, 0.423, 11.859], [0.583, 4.335, 8.606], [7.02, 9.624, 9.647], [3.606, 8.196, 11.04], [0.914, 9.46, 8.856], [7.845, 2.907, 6.38], [3.355, 2.003, 12.473], [2.105, -0.021, 9.46], [8.814, 4.104, 5.858], [8.344, 1.584, 5.544], [6.611, 7.559, 8.176], [1.002, 4.284, 5.463], [5.262, 9.753, 6.535], [1.362, 9.98, 6.342], [8.335, 0.04, 6.066], [10.143, 5.045, 5.957], [7.986, 10.313, 10.701], [5.351, 8.254, 5.911], [6.414, 5.805, 11.704], [10.209, 10.304, 18.818], [2.798, 0.661, 8.17], [10.01, 4.19, 12.625], [8.681, 7.744, 12.108], [0.984, 0.044, 15.894], [9.176, 7.733, 5.755], [5.084, 4.227, 6.697], [10.095, 8.07, 7.052], [2.203, 3.553, 6.289], [0.196, 9.522, 7.407], [6.27, 3.27, 6.129], [4.989, 9.603, 8.122], [7.43, 1.073, 13.283], [9.394, 0.018, 7.322], [8.833, 0.992, 9.968], [4.645, 3.879, 9.857], [2.123, 1.965, 5.984], [4.218, 8.735, 14.106], [8.92, 9.184, 11.371], [5.476, 6.13, 12.962], [6.756, 10.362, 6.406], [8.835, 9.25, 5.138], [2.546, 7.005, 10.978], [7.51, 3.971, 15.354], [10.26, 2.956, 8.779], [2.582, 0.539, 6.571], [6.294, 7.138, 6.628], [3.0, 9.555, 10.412], [7.734, 7.048, 5.947], [4.044, 8.387, 12.563], [8.392, 3.498, 10.489], [8.542, 3.675, 12.071], [5.669, 4.952, 10.533], [1.787, 5.668, 13.718], [1.973, 1.361, 10.363], [10.331, 5.324, 7.56], [3.132, 3.937, 10.598], [0.679, 5.008, 10.037], [8.83, 2.464, 9.29], [7.359, 4.689, 12.548], [3.7, 4.014, 5.88], [5.882, 8.664, 9.094], [9.043, 6.148, 16.215], [1.933, 7.061, 22.029], [5.431, 0.378, 23.557], [0.183, 0.692, 21.73], [5.43, 3.185, 23.494], [1.823, 7.294, 19.925], [8.934, 1.811, 22.024], [7.624, 9.101, 15.141], [3.412, 10.182, 14.21], [1.931, 0.379, 23.552], [3.597, 3.257, 19.407], [8.981, 2.365, 19.812], [5.434, 8.438, 23.503], [5.434, 7.062, 22.033], [3.678, 6.559, 18.216], [2.008, 1.942, 19.866], [3.684, 9.727, 23.128], [2.665, 2.418, 15.426], [0.185, 9.729, 23.126], [7.473, 0.013, 19.195], [3.682, 0.693, 21.736], [8.933, 5.626, 23.554], [5.428, 5.625, 23.556], [7.187, 8.47, 21.551], [0.402, 3.117, 19.372], [0.183, 5.945, 21.734], [8.734, 0.73, 17.863], [2.353, 9.209, 18.273], [1.931, 5.625, 23.55], [3.682, 5.946, 21.734], [1.929, 3.186, 23.489], [7.182, 5.946, 21.741], [7.301, 2.261, 17.79], [3.676, 3.215, 21.539], [0.18, 4.474, 23.119], [5.092, 9.612, 18.959], [0.182, 8.466, 21.548], [8.909, 7.725, 19.818], [6.976, 3.31, 19.449], [3.679, 4.475, 23.12], [5.432, 1.811, 22.027], [10.361, 4.741, 18.331], [4.191, 0.328, 16.573], [7.184, 9.728, 23.132], [5.393, 1.943, 19.831], [1.932, 1.81, 22.021], [7.05, 8.606, 19.397], [1.936, 8.436, 23.498], [8.931, 3.187, 23.493], [0.178, 3.216, 21.536], [3.682, 8.233, 19.399], [5.759, 6.02, 18.122], [0.186, 8.546, 19.385], [2.283, 3.74, 17.799], [7.181, 3.22, 21.541], [7.183, 0.696, 21.743], [8.934, 8.438, 23.506], [6.064, 1.401, 14.05], [5.261, 4.536, 19.52], [7.181, 4.476, 23.125], [1.686, 5.743, 18.31], [3.593, 4.03, 16.242], [10.226, 3.822, 15.061], [8.938, 0.379, 23.554], [6.07, 4.944, 14.497], [1.97, 4.584, 19.957], [6.812, 7.634, 17.688], [5.19, 5.438, 16.248], [7.481, 4.86, 18.252], [3.691, 8.469, 21.547], [2.078, 5.532, 16.102], [8.934, 7.065, 22.034], [4.571, 2.799, 17.545], [3.39, 7.974, 15.286], [5.752, 8.838, 14.558], [0.766, 1.934, 15.563], [1.149, 5.862, 11.748], [7.178, -0.009, 16.674], [2.662, 9.577, 16.304], [0.397, 7.328, 17.732], [10.084, 6.967, 11.952], [10.058, 2.316, 17.286], [8.244, 7.862, 13.654], [5.628, 0.813, 17.856], [9.246, 8.773, 16.345], [8.366, 0.138, 14.19], [0.698, 7.247, 15.16], [7.48, 6.939, 11.269], [4.641, 3.644, 14.487], [1.559, 6.163, 14.954], [8.868, 4.258, 16.722], [5.528, 7.237, 19.928], [4.122, 1.556, 14.172], [0.519, 2.23, 13.593], [10.415, 3.429, 13.752]]}, "run_times": ["melt and quench of 2 cells with the learned potential PET-MAD, 64 runs (167 atoms): 2,121 to 6,222 s each on 4 vCPUs (AMD EPYC, Intel Xeon).", "r²SCAN relaxation, 128 runs (167 atoms): 126 to 1,137 s each on 16 vCPUs (AMD EPYC, Intel Xeon).", "HSE06 single point, 4 runs (167 atoms): 639 to 1,405 s each on 16 vCPUs (AMD EPYC, Intel Xeon)."]}